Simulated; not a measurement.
{"formula": "Ba2IrO4", "space_group": "P2_1/c", "property": "magnetic ground state among collinear orders", "method": {"name": "r²SCAN", "program": "dft", "known_error": "On insulators without a U in our tests, it told rightly whether a magnet has a net moment or is an antiferromagnet in 124 of 135, missed measured ordered moments by 0.4 μB on average, and gave an order to 9 of 22 that really have none. Its competing phases and elements may have used any of our builds. Put on one zero, their energies agreed within 0.13 meV per atom in nine of ten, but about one magnetic run in fifty ended in another state."}, "notes": ["The moments are spins alone, and a site's is that within a sphere whose radius is about 0.4 of its atom's shortest bond. That holds only a third to three quarters of a 4d or 5d ion's spin.", "A label such as O1 counts that element's sites, in the structure's order.", "The values with spin–orbit coupling rest on a further run, with no atom moved and the spins started along c. All the others leave it out.", "With spin–orbit coupling a gap in r²SCAN is usually too narrow, so it needn't be nearer the real one than the gap without.", "The magnetic orders were compared without spin–orbit coupling, which is strong on Ir, and can change which is lowest."], "caution": "Some of these results are doubtful; see the notes after them.", "values": {"magnetic_order": "antiferromagnetic", "kind_of_order_is_decided_in_this_method": true, "net_moment_μB_per_formula_unit": 0.0, "site_moments_μB": {"Ir": [1.14, -1.14], "O1": [0.26, -0.26], "O2": [0.22, -0.22], "O3": [0.26, -0.26], "O4": [0.27, -0.27]}, "with_spin_orbit": {"sizes_of_spin_moments_μB": {"Ir": 1.1, "O": 0.24}}, "without_it_on_the_same_k_points": {"sizes_of_spin_moments_μB": {"Ir": 1.14, "O": 0.25}}, "list_of_orders": [{"order": "the ground state's order (spins opposed in all of the Ir–Ir pairs at 4.68 Å, none at 4.83 Å and half at 5.06 Å)", "energy_meV_per_magnetic_atom": -12.0}, {"order": "spins opposed in none of the Ir–Ir pairs at 4.68 Å, all at 4.83 Å and all at 5.06 Å", "energy_meV_per_magnetic_atom": -11.6}, {"order": "spins opposed in all of the Ir–Ir pairs at 4.68 Å, none at 4.83 Å and none at 5.06 Å", "energy_meV_per_magnetic_atom": -11.1}, {"order": "spins opposed in all of the Ir–Ir pairs at 4.68 Å, all at 4.83 Å and none at 5.06 Å", "energy_meV_per_magnetic_atom": -10.6}, {"order": "parallel spins", "energy_meV_per_magnetic_atom": 0}]}, "structure": {"cell": {"a": 6.576, "b": 7.483, "c": 11.826, "beta": 118.47}, "sites": [["Ba", "4e", 0.0013, 0.0411, 0.2798], ["Ba", "4e", 0.3529, 0.6757, 0.5816], ["Ir", "4e", 0.3328, 0.1953, 0.5868], ["O", "4e", 0.0631, 0.2424, 0.0981], ["O", "4e", 0.2485, 0.1524, 0.938], ["O", "4e", 0.3493, 0.6931, 0.8716], ["O", "4e", 0.3775, 0.5026, 0.1951]], "relaxed_in": "r²SCAN", "starting_structure": "a guess, made by putting other elements into another crystal's structure, and relaxing or resizing it with learned potentials"}, "ground_state": {"method": "r²SCAN", "program": "dft", "energy_above_hull_meV_per_atom": 67}, "notes_on_the_results": {"notes": ["By their coarse meshes of k-points, the list's energies can be several meV off.", "Another structure of this formula, one built by analogy with a form of Sr₂IrO₄, in space group I4_1/acd, lies 55 meV per atom below the crystal.", "Another structure of this formula, one from the Materials Project in space group I4/mmm, lies 53 meV per atom below the crystal.", "Spins are opposed in all of the Ir–Ir pairs at 4.68 Å and in none at 4.83 Å.", "This is the lowest state found from 14 collinear starts. The list's distances and energies, per Ir, are from rougher runs with fewer k-points, on the structure relaxed from parallel spins. With the full k-points, and relaxed only where that promised a gain, this state lies 12.0 meV per Ir below parallel spins. Relaxing this order promised next to no gain, so its structure is the one to which the parallel start relaxed. The list leaves out further states, from −10.3 up.", "The ground state's band edges weren't searched for again with spin–orbit coupling, so its gap with that may be too wide.", "Without a U, the gap in r²SCAN of a compound with moments on an open d shell can be several times too narrow."]}}